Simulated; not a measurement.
{"formula": "Ta4GaC2", "space_group": "Cmcm", "property": "orbital make-up of the electronic states", "method": {"name": "r²SCAN, with Löwdin's projections of the states", "program": "our DFT code", "known_error": "In our tests on 61 crystals, our DFT code and VASP agreed within 0.05 eV on a centre and 1 point on a share nine times in ten, but another choice of orbitals often changes a share by 10 to 60% of itself, and typically moves a centre by 0.1 eV, or by 0.3 for an early metal's d and 0.7 for a metal's p."}, "notes": ["Our DFT code projects the states on free atoms' orbitals, made orthogonal by Löwdin's method, and our own script averages over energy, so counts and shares are approximate.", "A shell's centre is the mean energy of the middle 80% of its filled states, over all its element's atoms, and its marks are the means around their 10% and 90% points. Its count includes its share of the bonds, so a formally empty shell has one too.", "Energies are from the Fermi level, and states are counted down to −17 eV. A shell may have gaps between its marks, so its centre is a mean and needn't be a level. Weight in a distant band can pull a mark far out, and the centre too.", "Densities of states are of both spins, and are converged to about 5%, except beside narrow peaks and in dips. Those at the Fermi level are averaged over about 0.1 eV, so beside a steep edge they take in its tail.", "The rest of the states lies in shells that aren't named, such as most elements' outer s, or in no orbital, as between the atoms. Most metals' empty p shells aren't projected on, so their neighbours' counts and shares take in part of that weight.", "These states are calculated without spin–orbit coupling, which would split Ta 5d."], "values": {"filled_shells": {"Ta 5d": {"electrons_per_atom": 3.9, "centre_eV": -3.45, "lower_mark_eV": null, "upper_mark_eV": -0.7}, "Ga 4s": {"electrons_per_atom": 1.1, "centre_eV": -7.82, "lower_mark_eV": -9.1, "upper_mark_eV": -4.4}, "Ga 4p": {"electrons_per_atom": 2.5, "centre_eV": -3.51, "lower_mark_eV": -7.0, "upper_mark_eV": -1.7}, "C 2p": {"electrons_per_atom": 3.3, "centre_eV": -4.9, "lower_mark_eV": -6.8, "upper_mark_eV": -3.0}}, "states_at_the_fermi_level_per_eV_per_atom": 0.37, "mean_states_per_eV_per_atom_in_ranges_from_the_fermi_level": {"−1.5 to 0 eV": 0.36, "−0.3 to 0 eV": 0.42, "0 to 0.3 eV": 0.3, "0 to 1.5 eV": 0.41}, "shares_at_the_fermi_level_percent": {"Ta 5d": 84, "C 2p": 7, "Ga 4p": 5, "the rest": 5}, "states_at_the_fermi_level_per_eV_per_atom_of_its_element": {"Ta 5d": 0.54, "Ga 4s": 0.007, "Ga 4p": 0.13, "C 2p": 0.086}}, "structure": {"cell": {"a": 3.275, "b": 10.547, "c": 11.104}, "sites": [["Ta", "4a", 0, 0, 0], ["Ta", "4c", 0, 0.4171, 0.25], ["Ta", "8f", 0, 0.2645, 0.6089], ["Ga", "4c", 0, 0.1047, 0.25], ["C", "8f", 0, 0.3633, 0.0614]], "relaxed_in": "r²SCAN", "starting_structure": "a calculated one from the Alexandria database"}, "ground_state": {"method": "r²SCAN", "program": "our DFT code", "energy_above_hull_meV_per_atom": 63, "magnetic_order": "none"}, "notes_on_the_results": {"notes": ["Part of Ta 5d lies far down, among the s bands, which pull its lower mark down to −8.4 eV, so that isn't given as a value.", "Within 1.5 eV of the Fermi level the density of states, per eV and atom and averaged over about 0.1 eV, is highest (0.67) at +1.45 eV. Within 1.5 eV of the Fermi level it is lowest (0.27) at +0.30 eV."]}, "run_times": {"this_property": ["Our DFT code, r²SCAN single point with density of states (14 atoms, 484 k-points, 2,646-point k-mesh for the density of states): 52 s on 16 vCPUs (AMD EPYC)."]}}